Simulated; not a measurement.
{"formula": "Ba2CoWO6", "space_group": "Fm-3m", "property": "the electronic and static permittivities, Born charges and optical vibrations at Γ", "method": {"name": "the dielectric response, starting from the crystal as relaxed in r²SCANh", "program": "our DFT code", "run_in": "r²SCAN, with PBEsol+U's ε∞", "as_run": ["A magnet's response isn't set up here in r²SCANh, so the crystal was relaxed again in r²SCAN. Its cell is then 0.3% larger, and its gap on the k-mesh is 0.69 eV."], "in_general": "Perturbation theory gives the electronic permittivity and, except in most magnets, the Born charges. Where it can't take the ground state's functional, another stands in. Harmonic vibrations give the ions' part. Against measurements, r²SCAN's electronic permittivity was typically 5% off (HSE06's 2%), at worst 31% high or 66% low, and the top frequency 3%. Across 120 crystals, r²SCAN's static permittivity was typically 4% off below 20, and 21% above. Our DFT code gives the electrons' response and force constants. A repeat uses VASP. Our own scripts take slopes where runs give only forces or Berry phases, impose symmetry and sum rules, find the modes, and apply Gonze and Lee's formulas."}, "notes": ["A magnet's response isn't set up here in r²SCANh, so the crystal was relaxed again in r²SCAN. Its cell is then 0.3% larger, and its gap on the k-mesh is 0.69 eV."], "caution": "Some of these results are doubtful; see the notes after them.", "structure": {"cell": {"a": 8.097}, "sites": [["Ba", "8c", 0.25, 0.25, 0.25], ["Co", "4a", 0, 0, 0], ["W", "4b", 0.5, 0.5, 0.5], ["O", "24e", 0.2626, 0, 0]], "relaxed_in": "r²SCANh", "starting_structure": "a measured one from the Crystallography Open Database"}, "values": {"electronic_permittivity": "5.22 (in PBEsol+U, on the structure from r²SCAN)", "static_permittivity": 23.5, "refractive_index": "2.286 (in PBEsol+U, on the structure from r²SCAN)", "birefringence": "0 (in PBEsol+U, on the structure from r²SCAN)", "lowest_optical_vibration_at_Γ_in_cm⁻¹": "122 (in r²SCAN)", "highest_vibration_at_Γ_without_the_longitudinal_shift_in_cm⁻¹": "794 (in r²SCAN)", "highest_vibration_at_Γ_with_the_longitudinal_shift_in_cm⁻¹": 794}, "notes_on_the_results": {"notes": ["Our DFT code calculated the vibrations at Γ and the Born charges in r²SCAN, from the forces and the Berry phases with atoms moved, for the relaxed crystal, in its magnetic order and averaged over that order's domains. Perturbation theory here doesn't take that functional with spin, so the electronic permittivity is PBEsol+U's, on the same structure. HSE06 gave no electronic permittivity. The electrons did not reach self-consistency. So PBEsol stood in, with a U of 3.32 eV on Co and 6.2 eV on W. In our tests PBEsol+U's value was 8 to 34% above HSE06's in seven magnets, so it doesn't compare well with another crystal's in HSE06.", "Electronic permittivity ε∞, with the ions held: 5.22. Well below the gap and above the vibrations, the mean gives a refractive index of 2.286.", "Born charges in e, as means over directions: Ba +2.83, Co +2.72, W +7.63, O −2.67 (principal values −4.32, −1.85 and −1.85).", "Static permittivity, with the ions free and the cell held: 23.5. Of the 18.3 that the ions add to the mean, 6.56 comes from the vibration at 305 cm⁻¹ (kinetic energy 60% O and 38% W), 6.32 from that at 198 cm⁻¹ (80% Co and 15% O) and 4.01 from that at 135 cm⁻¹ (55% Ba, 24% W and 12% O). The polar vibrations' mean frequency, weighted by what each adds and taken over inverse squares, is 200 cm⁻¹.", "Optical vibrations at Γ, without the longitudinal shift, in cm⁻¹: 122 (×3), 135* (×3), 143 (×3), 198* (×3), 273 (×3), 305* (×3), 431 (×3), 539 (×2), 563* (×3), 794. Those marked * are infrared-active. The lowest one's kinetic energy is 100% Ba, and the highest one's 100% O. With the field that a long polar wave brings, the polar vibrations reach 688 cm⁻¹ at most, so the highest frequency is still the 794 of one that isn't polar.", "For comparison, the crystal was relaxed again and calculated wholly in PBEsol, with a U of 3.32 eV on Co and 6.2 eV on W. Its volume there is 1.2% smaller. That gives a mean electronic permittivity of 5.25 and a static one of 24.4, with the lowest vibration at 112 cm⁻¹."], "on_the_method": {"caveats": ["Our DFT code calculated the vibrations at Γ and the Born charges in r²SCAN, from the forces and the Berry phases with atoms moved, for the relaxed crystal, in its magnetic order and averaged over that order's domains. Perturbation theory here doesn't take that functional with spin, so the electronic permittivity is PBEsol+U's, on the same structure. HSE06 gave no electronic permittivity. The electrons did not reach self-consistency. So PBEsol stood in, with a U of 3.32 eV on Co and 6.2 eV on W. In our tests PBEsol+U's value was 8 to 34% above HSE06's in seven magnets, so it doesn't compare well with another crystal's in HSE06."]}}, "run_times": {"this_calculation": ["Our DFT code, r²SCAN relaxation, 2 runs (10 atoms, spin-polarised): 17 s (7×7×7 k-mesh, 2 steps) and 26 s (5×5×5 k-mesh, 6 steps) on 16 vCPUs (Intel Xeon).", "Our DFT code, r²SCAN single point (10 atoms, 400 k-points, spin-polarised): 36 s on 4 vCPUs (Intel Xeon).", "Our DFT code, r²SCAN single point with band energies (10 atoms, 7×7×7 k-mesh, bands at 114 k-points, spin-polarised): 19 s on 16 vCPUs (Intel Xeon).", "Our DFT code, r²SCAN single point with band energies (10 atoms, 7×7×7 k-mesh, bands at 9 k-points, spin-polarised): 37 s on 4 vCPUs (Intel Xeon).", "Our DFT code, r²SCAN finite-difference Γ-point phonons with their ground state (10 atoms, 6×6×6 k-mesh, spin-polarised): 2.0 min on 16 vCPUs (AMD EPYC).", "Our DFT code, r²SCAN single point with Berry-phase polarisation (10 atoms, 7×7×7 k-mesh, spin-polarised): 55 s on 4 vCPUs (Intel Xeon).", "Our DFT code, r²SCAN single point with Berry-phase polarisation, 8 runs (10 atoms, 7×7×7 k-mesh, spin-polarised): 35 to 88 s each on 16 vCPUs, summing to 7.7 min.", "Our DFT code, HSE06 single point, with its SCF unconverged, 2 runs (10 atoms, 4×4×4 k-mesh, spin-polarised): 22 to 49 s each on 16 vCPUs.", "Our DFT code, PBEsol+U single point, 7 runs (10 atoms, spin-polarised): from 4 s (50 k-points, light settings) to 19 s (7×7×7 k-mesh) on 4 vCPUs (Intel Xeon), summing to 60 s.", "Our DFT code, PBEsol+U search for the lowest filling of the orbitals, 3 runs (10 atoms, spin-polarised, light settings): from 3 s to 12 s (both of those: 16 k-points) on 4 vCPUs (Intel Xeon), summing to 19 s.", "Our DFT code, PBEsol+U single point with band energies, 5 runs (10 atoms, 7×7×7 k-mesh, spin-polarised): from 27 s (bands at 11 k-points) to 52 s (bands at 63 k-points) on 4 vCPUs (Intel Xeon), summing to 3.2 min.", "Our DFT code, PBEsol+U DFPT permittivity and Born charges with their ground state (10 atoms, 5×5×5 k-mesh, 6×6×6 k-mesh for the field's response in a reduced basis, spin-polarised): 48 s on 16 vCPUs (AMD EPYC).", "Our DFT code, PBEsol+U relaxation (10 atoms, 4×4×4 k-mesh, spin-polarised, 8 steps): 51 s on 4 vCPUs (Intel Xeon).", "Our DFT code, PBEsol+U relaxation (10 atoms, 7×7×7 k-mesh, spin-polarised, 2 steps): 12 s on 16 vCPUs (AMD EPYC).", "Our DFT code, PBEsol+U DFPT Γ-point phonons, permittivity and Born charges with their ground state (10 atoms, 5×5×5 k-mesh, 6×6×6 k-mesh for the field's response in a reduced basis, spin-polarised): 4.8 min on 16 vCPUs (Intel Xeon).", "Together these used 5.2 vCPU-hours."]}}